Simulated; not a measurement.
{"material": "amorphous SiO₂/largely crystalline HfO₂ with an oxide layer of 75% W and 25% Ce", "family": "dipole layers between amorphous silica and largely crystalline hafnia", "design": {"dopant": "W", "codopant": "Ce", "share": 25}, "added_cations_1e14_per_cm2": {"Ce": 1.81, "W": 5.44}, "method": "Learned potentials made this structure. NEP89 quenched the two films, and PET-MAD relaxed them, and then, with every mass set to 25 u, melted the middle of the stack at 5000 K, held it at 3200 K for 4.5 ps, cooled it to 1400 K in 9 ps and then to 100 K, and relaxed it. r²SCAN at 500 eV (PAW, Γ point, dipole correction) then relaxed it for up to 12 steps, towards 0.12 eV/Å. Atoms tagged 0 stayed where the potentials put them, and those tagged 2 moved as one body. The undoped stacks' and crystalline oxides' values were calculated beforehand in the DFT code, with the same PAW files. A threshold shift is the vacuum step of a blank, which is the same stack with a layer of HfO₂, less this stack's.", "check_against_measurements": "This method missed its check: for six elements, differences between mean shifts were 0.32 V off, where 0.25 was allowed and predicting no change gives 0.44. That supports a large change's direction, and not its size. The other quantities are unchecked. No measured shift was compared for Ce. No measured shift was compared for W.", "limits": "There is no silicon channel, gate metal or fixed charge, and the layer was put at the interface by hand. The potentials have no explicit long-range electrostatics. PET-MAD's energies favour large dipoles more than r²SCAN's do, so it probably exaggerates differences between layers. The slab's free faces can set its gap. The melt's height is fixed by an assumed volume for each oxide, which the added thickness mostly repeats.", "note": "This is one small glass. Its step scatters from glass to glass by 0.6 to 1.2 V, depending on the layer, so only the mean of many is a prediction. A state's shares are as the DFT code divides it among the atoms, and another division would give other shares.", "zero_of_the_shifts": "The blank only adds HfO₂ to HfO₂, which should shift nothing, yet its vacuum step lies 0.26 ± 0.05 V from that of the stack with no layer, for an unknown cause. So the zero of these shifts is unsure by about that much, and those from the blank were mostly more negative than the measured ones.", "threshold_shift_of_all_cells_V": {"mean": -0.38, "standard_error": 0.066, "cells": 123, "mean_from_the_stack_with_no_layer": -0.108}, "r2SCAN": {"vacuum_step_hafnia_less_silica_eV": -3.648, "slab_gap_eV": 0.745, "highest_filled_state_shares": {"O": 0.68, "Si": 0.01, "Hf": 0.0, "W": 0.01, "Ce": 0.3}, "lowest_empty_state_shares": {"O": 0.41, "Si": 0.0, "Hf": 0.04, "W": 0.55, "Ce": 0.0}, "threshold_shift_V": 2.088, "largest_force_left_eV_per_angstrom": 0.113, "dopants": {"Ce": {"effective_coordination_number": 4.29, "oxygen_bond_angstrom": 2.16, "share_of_its_oxygens_on_Si": 0.89, "share_of_its_oxygens_on_Hf": 0.0}, "W": {"effective_coordination_number": 4.34, "oxygen_bond_angstrom": 1.817, "share_of_its_oxygens_on_Si": 0.13, "share_of_its_oxygens_on_Hf": 0.48}}, "Si_O_Si_bridges": 43, "oxygens_on_one_Si": 10, "O_O_bonds": 0}, "structure_from_the_learned_potentials": {"cell_angstrom": [10.5, 10.5, 30.0], "elements": "O O Si O O O O Si Si O O Si O O O Si O O Si Si Si O O Si O O O Si O O Si Si O O O O O Si Si O O O Si Si O O Si O O Si O O O O O O O O O Si O Si Si O O O O Si Si O O Si O Hf O Hf O Hf Hf O O Hf Hf O O O O Hf O O O O O O O Hf O Hf O Hf O Hf O O Hf O O Hf O O O Hf O Hf O O O O O Hf O O O Hf O O O O Hf Hf O Hf Hf Hf O O O Hf O O O O O Hf O O O W W O O O O O O O O Ce O Ce O W O O O W W W O O O O O O", "tags": "011101000101001110010010000011001100010010101110111010100001101011110111112211121121222211222112111112122111222222221111121112121221121222211222111111111111111111111111111111", "positions_angstrom": [[2.293, 9.936, 6.998], [6.806, 0.338, 10.498], [5.155, 7.49, 11.843], [2.707, 5.397, 10.635], [10.026, 10.475, 7.203], [9.057, 6.045, 13.405], [7.614, 9.796, 5.894], [3.198, 8.731, 6.404], [0.568, 2.601, 8.471], [4.119, 1.247, 12.213], [9.346, 1.275, 5.106], [3.8, 10.393, 11.314], [1.461, 1.271, 8.479], [9.196, 4.045, 5.238], [5.942, 2.869, 11.677], [6.796, 6.169, 9.548], [6.603, 7.545, 12.729], [6.15, 9.936, 8.05], [1.002, 10.329, 7.897], [7.144, 3.922, 11.464], [3.392, 6.002, 7.28], [3.493, 7.612, 7.556], [6.735, 5.114, 12.463], [0.441, 7.893, 5.603], [5.853, 1.203, 6.088], [0.282, 7.858, 7.245], [1.754, 5.787, 7.346], [6.083, 5.442, 6.545], [8.159, 6.956, 10.012], [4.322, 0.215, 9.795], [0.398, 6.431, 8.055], [9.341, 2.633, 6.027], [7.056, 4.607, 9.989], [3.716, 3.01, 10.246], [2.081, 8.043, 5.331], [0.166, 2.857, 6.929], [4.703, 9.292, 5.922], [2.947, 4.231, 9.522], [6.062, 10.117, 6.433], [10.09, 9.16, 5.022], [3.606, 3.976, 12.65], [6.029, 2.026, 8.549], [2.887, 5.412, 12.252], [9.2, 10.286, 5.798], [0.791, 9.536, 9.274], [1.479, 3.812, 9.02], [9.582, 7.696, 10.462], [9.614, 5.577, 7.46], [9.142, 9.235, 10.704], [4.316, 2.789, 11.744], [9.964, 2.142, 9.556], [6.267, 6.156, 7.988], [3.962, 6.634, 12.538], [4.55, 5.86, 6.078], [0.897, 2.708, 16.231], [10.116, 6.56, 5.091], [7.469, 5.895, 5.772], [5.995, 3.833, 6.549], [8.076, 2.392, 7.006], [5.826, 0.529, 9.228], [4.767, 9.096, 11.828], [9.087, 5.544, 5.883], [9.624, 2.408, 12.765], [3.85, 4.76, 8.249], [10.372, 7.484, 11.891], [1.436, 5.684, 13.005], [5.57, 6.884, 10.394], [0.098, 6.633, 13.21], [6.465, 2.39, 7.031], [8.568, 3.402, 12.001], [0.173, 6.819, 9.576], [7.446, 6.234, 13.335], [6.86, 9.518, 17.332], [8.251, 2.616, 20.915], [4.57, 0.551, 22.968], [8.062, 1.813, 24.547], [2.815, 6.837, 21.11], [1.043, 7.881, 20.819], [2.823, 5.29, 19.642], [6.308, 2.964, 24.976], [6.341, 3.519, 21.292], [6.255, 10.263, 19.184], [9.808, 4.399, 23.445], [0.92, 3.896, 19.328], [4.569, 5.801, 22.963], [9.815, 0.523, 24.922], [1.058, 0.557, 22.964], [4.564, 7.061, 24.545], [9.505, 2.628, 14.432], [0.605, 2.372, 12.181], [9.817, 8.214, 24.974], [8.065, 8.529, 23.161], [4.566, 8.528, 23.156], [2.366, 1.444, 18.356], [4.552, 6.304, 19.358], [4.562, 1.813, 24.548], [1.108, 9.522, 19.507], [4.628, 7.753, 20.857], [8.148, 4.044, 19.553], [6.218, 4.961, 19.548], [2.602, 1.531, 20.98], [1.059, 1.814, 24.546], [5.508, 1.109, 17.631], [1.059, 3.281, 23.155], [1.061, 7.064, 24.541], [4.492, 3.791, 19.571], [6.911, 5.934, 14.824], [9.866, 5.344, 19.061], [6.318, 0.523, 24.919], [4.562, 3.275, 23.153], [2.811, 5.771, 24.907], [9.814, 9.651, 23.448], [8.057, 5.807, 22.964], [2.81, 4.394, 23.442], [8.059, 3.28, 23.157], [1.053, 5.804, 22.961], [6.3, 9.181, 21.277], [6.024, 4.535, 17.592], [6.45, 6.58, 20.879], [9.645, 10.285, 19.289], [9.713, 1.08, 17.537], [2.812, 8.211, 24.973], [2.874, 9.273, 21.359], [4.395, 2.582, 21.096], [9.685, 6.688, 20.671], [6.312, 5.772, 24.92], [9.738, 9.218, 21.264], [6.312, 8.213, 24.978], [2.997, 10.443, 19.746], [6.317, 9.647, 23.45], [8.07, 0.556, 22.966], [0.993, 2.777, 20.978], [8.049, 7.803, 21.098], [6.31, 4.398, 23.447], [8.532, 7.588, 15.92], [9.809, 2.965, 24.974], [2.812, 0.522, 24.915], [8.063, 7.061, 24.549], [2.811, 2.963, 24.972], [4.874, 0.948, 20.118], [7.767, 0.977, 19.758], [1.064, 8.531, 23.151], [9.808, 5.773, 24.917], [2.815, 9.647, 23.448], [10.095, 1.47, 20.42], [2.244, 10.128, 11.48], [5.54, 0.604, 14.774], [5.641, 5.288, 15.968], [7.616, 7.861, 17.39], [5.708, 3.545, 15.22], [9.809, 3.868, 21.434], [7.955, 9.547, 14.005], [9.778, 8.818, 17.623], [1.181, 6.488, 19.324], [1.798, 8.129, 16.86], [9.128, 0.905, 12.407], [2.747, 4.065, 21.345], [0.352, 0.505, 10.795], [4.481, 9.064, 19.283], [7.425, 9.992, 12.319], [8.035, 6.402, 18.568], [2.402, 2.776, 17.16], [3.691, 2.257, 16.063], [7.58, 1.896, 16.114], [2.79, 4.44, 17.646], [9.358, 2.372, 16.299], [0.206, 7.662, 16.455], [5.695, 1.793, 15.977], [6.087, 7.022, 16.935], [9.186, 3.857, 17.159], [10.464, 6.055, 17.174], [7.981, 8.866, 19.348], [0.375, 7.48, 14.592], [4.036, 5.715, 15.6]]}, "structure_after_r2SCAN": {"cell_angstrom": [10.5, 10.5, 30.0], "elements": "O O Si O O O O Si Si O O Si O O O Si O O Si Si Si O O Si O O O Si O O Si Si O O O O O Si Si O O O Si Si O O Si O O Si O O O O O O O O O Si O Si Si O O O O Si Si O O Si O Hf O Hf O Hf Hf O O Hf Hf O O O O Hf O O O O O O O Hf O Hf O Hf O Hf O O Hf O O Hf O O O Hf O Hf O O O O O Hf O O O Hf O O O O Hf Hf O Hf Hf Hf O O O Hf O O O O O Hf O O O W W O O O O O O O O Ce O Ce O W O O O W W W O O O O O O", "tags": "011101000101001110010010000011001100010010101110111010100001101011110111112211121121222211222112111112122111222222221111121112121221121222211222111111111111111111111111111111", "positions_angstrom": [[2.293, 9.936, 6.998], [6.808, 0.377, 10.509], [5.155, 7.5, 11.836], [2.729, 5.406, 10.611], [10.026, 10.475, 7.203], [9.049, 5.996, 13.382], [7.614, 9.796, 5.894], [3.198, 8.731, 6.404], [0.568, 2.601, 8.471], [4.092, 1.252, 12.226], [9.346, 1.275, 5.106], [3.814, 10.393, 11.309], [1.461, 1.271, 8.479], [9.196, 4.045, 5.238], [5.909, 2.876, 11.662], [6.79, 6.168, 9.533], [6.598, 7.533, 12.749], [6.15, 9.936, 8.05], [1.002, 10.329, 7.897], [7.115, 3.903, 11.411], [3.392, 6.002, 7.28], [3.493, 7.612, 7.556], [6.718, 5.106, 12.412], [0.441, 7.893, 5.603], [5.853, 1.203, 6.088], [0.282, 7.858, 7.245], [1.754, 5.787, 7.346], [6.083, 5.442, 6.545], [8.148, 6.956, 10.0], [4.332, 0.224, 9.799], [0.398, 6.431, 8.055], [9.341, 2.633, 6.027], [7.048, 4.602, 9.951], [3.686, 2.998, 10.238], [2.081, 8.043, 5.331], [0.166, 2.857, 6.929], [4.703, 9.292, 5.922], [2.942, 4.226, 9.504], [6.062, 10.117, 6.433], [10.09, 9.16, 5.022], [3.598, 3.979, 12.644], [6.029, 2.026, 8.549], [2.9, 5.412, 12.219], [9.2, 10.286, 5.798], [0.836, 9.52, 9.266], [1.473, 3.816, 9.017], [9.568, 7.714, 10.401], [9.614, 5.577, 7.46], [9.154, 9.254, 10.612], [4.291, 2.78, 11.727], [9.974, 2.17, 9.573], [6.267, 6.156, 7.988], [3.972, 6.628, 12.537], [4.55, 5.86, 6.078], [0.818, 2.45, 16.031], [10.116, 6.56, 5.091], [7.469, 5.895, 5.772], [5.995, 3.833, 6.549], [8.076, 2.392, 7.006], [5.853, 0.532, 9.24], [4.775, 9.093, 11.837], [9.087, 5.544, 5.883], [9.608, 2.425, 12.706], [3.85, 4.76, 8.249], [10.296, 7.508, 11.867], [1.433, 5.696, 12.949], [5.577, 6.88, 10.401], [0.073, 6.598, 13.119], [6.465, 2.39, 7.031], [8.536, 3.406, 11.97], [0.176, 6.814, 9.577], [7.441, 6.206, 13.281], [6.721, 9.501, 17.138], [8.013, 2.542, 20.76], [4.32, 0.364, 22.881], [7.812, 1.626, 24.46], [2.574, 6.708, 21.009], [0.798, 7.783, 20.698], [2.567, 5.18, 19.551], [6.058, 2.777, 24.889], [6.093, 3.384, 21.191], [6.001, 10.245, 18.949], [9.558, 4.212, 23.358], [0.707, 3.903, 19.326], [4.319, 5.614, 22.875], [9.565, 0.335, 24.834], [0.808, 0.369, 22.876], [4.314, 6.873, 24.457], [9.339, 2.61, 14.419], [0.62, 2.493, 12.282], [9.567, 8.027, 24.887], [7.815, 8.342, 23.074], [4.316, 8.341, 23.068], [2.32, 1.289, 18.122], [4.305, 6.188, 19.252], [4.312, 1.626, 24.46], [0.861, 9.455, 19.435], [4.403, 7.657, 20.724], [7.926, 4.01, 19.46], [5.956, 4.833, 19.46], [2.335, 1.414, 20.813], [0.809, 1.627, 24.459], [5.311, 1.072, 17.487], [0.808, 3.093, 23.067], [0.811, 6.877, 24.454], [4.24, 3.679, 19.479], [6.89, 5.854, 14.772], [9.698, 5.32, 18.836], [6.068, 0.336, 24.832], [4.311, 3.088, 23.065], [2.561, 5.584, 24.819], [9.564, 9.464, 23.36], [7.807, 5.619, 22.876], [2.56, 4.207, 23.355], [7.809, 3.092, 23.069], [0.803, 5.617, 22.874], [6.052, 9.005, 21.239], [5.884, 4.447, 17.515], [6.233, 6.456, 20.741], [9.403, 10.226, 19.146], [9.647, 0.972, 17.46], [2.562, 8.024, 24.885], [2.666, 9.145, 21.245], [4.139, 2.452, 20.983], [9.499, 6.586, 20.584], [6.062, 5.584, 24.833], [9.483, 9.097, 21.176], [6.062, 8.026, 24.89], [2.757, 10.318, 19.611], [6.067, 9.459, 23.363], [7.82, 0.369, 22.878], [0.744, 2.692, 20.889], [7.821, 7.707, 20.939], [6.06, 4.211, 23.359], [8.428, 7.559, 15.786], [9.559, 2.778, 24.887], [2.562, 0.335, 24.827], [7.813, 6.874, 24.461], [2.561, 2.776, 24.885], [4.635, 0.838, 20.007], [7.526, 0.907, 19.606], [0.814, 8.344, 23.063], [9.558, 5.585, 24.829], [2.565, 9.46, 23.36], [9.858, 1.398, 20.288], [2.265, 10.114, 11.491], [5.686, 0.599, 14.606], [5.582, 5.254, 15.886], [7.512, 7.869, 17.257], [5.727, 3.503, 15.106], [9.554, 3.714, 21.379], [8.12, 9.595, 14.05], [9.505, 8.731, 17.576], [0.984, 6.459, 19.172], [1.532, 8.367, 16.794], [9.161, 0.922, 12.36], [2.518, 3.931, 21.268], [0.362, 0.492, 10.77], [4.284, 8.969, 19.15], [7.512, 9.927, 12.325], [7.968, 6.427, 18.441], [2.358, 2.576, 16.887], [3.669, 2.165, 15.766], [7.5, 1.895, 16.221], [2.568, 4.201, 17.542], [9.295, 2.311, 16.238], [0.039, 7.702, 16.301], [5.66, 1.768, 15.829], [5.981, 6.963, 16.847], [9.241, 3.802, 17.142], [10.412, 6.068, 16.99], [7.68, 8.824, 19.23], [0.352, 7.474, 14.497], [3.97, 5.616, 15.501]]}, "run_times": ["melt and quench of 2 cells with the learned potential PET-MAD, 64 runs (174 atoms): 2,205 to 5,605 s each on 4 vCPUs (AMD EPYC, Intel Xeon).", "r²SCAN relaxation, 128 runs (174 atoms): 479 to 16,549 s each on 16 vCPUs (AMD EPYC, Intel Xeon).", "HSE06 single point, 4 runs (174 atoms): 662 to 1,140 s each on 16 vCPUs (AMD EPYC, Intel Xeon)."]}